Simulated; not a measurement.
{"formula": "C12H16O3S", "space_group": "P2_1", "property": "relaxed structure and formation energy", "method": {"name": "r²SCAN+rVV10", "program": "dft", "known_error": "On molecular and organic crystals with hydrogen in our tests, none with a Hubbard U, it put 14 formation energies 0.1 eV per atom below their measured enthalpies, and made volumes 5% too small, on average. Its competing phases and elements may have used any of our builds. Put on one zero, their energies agreed within 0.13 meV per atom in nine of ten, but about one magnetic run in fifty ended in another state."}, "notes": ["The hull is built from a list of measured and predicted phases of these elements, in the same method. Most of those were relaxed by a learned potential and then loosely by DFT, which in a few left the potential's cell as it was.", "The formation energy leaves out zero-point energy, which matters with so much hydrogen.", "The cohesive energy is relative to free atoms, and not to free molecules.", "An organic compound can lie far above the hull and still keep, since its bonds change only over high barriers.", "The groups are judged by their atoms' distances, and leave out bonds to metals.", "A label such as C1 counts that element's sites, in the structure's order.", "The formation energy is relative to graphite, H₂ molecules, O₂ molecules and orthorhombic S₈.", "Our list of phases has no other structure of this formula, so none was compared.", "In a crystal of molecules, the gap in r²SCAN+rVV10 was typically 35 to 45% narrower than by G₀W₀ in our tests."], "structure": {"cell": {"a": 7.754, "b": 5.62, "c": 12.993, "beta": 100.46}, "sites": [["C", "2a", 0.0152, 0, 0.4062], ["C", "2a", 0.0785, 0.4233, 0.3091], ["C", "2a", 0.0925, 0.8438, 0.6948], ["C", "2a", 0.1252, 0.633, 0.6462], ["C", "2a", 0.1576, 0.9515, 0.1425], ["C", "2a", 0.1881, 0.0755, 0.4105], ["C", "2a", 0.2176, 0.2889, 0.361], ["C", "2a", 0.2448, 0.9686, 0.8928], ["C", "2a", 0.2795, 0.6811, 0.0422], ["C", "2a", 0.2827, 0.7131, 0.9268], ["C", "2a", 0.3395, 0.9318, 0.4665], ["C", "2a", 0.3473, 0.9041, 0.1902], ["H", "2a", -0.01, 0.8343, 0.4438], ["H", "2a", 0.1033, 0.5877, 0.2706], ["H", "2a", 0.0683, 0.9419, 0.1983], ["H", "2a", 0.1114, 0.0249, 0.8977], ["H", "2a", 0.1409, 0.1234, 0.1019], ["H", "2a", 0.1872, 0.5915, 0.8824], ["H", "2a", 0.2595, 0.5743, 0.6503], ["H", "2a", 0.2964, 0.4927, 0.0653], ["H", "2a", 0.3092, 0.7421, 0.4627], ["H", "2a", 0.3507, 0.3477, 0.3607], ["H", "2a", 0.3372, 0.0918, 0.9386], ["H", "2a", 0.3605, 0.7643, 0.2501], ["H", "2a", 0.3717, 0.9792, 0.5495], ["H", "2a", 0.4118, 0.6581, 0.9132], ["H", "2a", 0.4217, 0.0619, 0.2199], ["H", "2a", 0.457, 0.9618, 0.4329], ["O", "2a", 0.1177, 0.7605, 0.0689], ["O", "2a", 0.414, 0.8198, 0.1012], ["O", "2a", 0.4367, 0.9008, 0.7431], ["S", "2a", 0.2717, 0.0233, 0.759]], "relaxed_in": "r²SCAN+rVV10", "before_relaxation": {"source": "a measured one from the Crystallography Open Database", "space_group": "P2_1", "cell": {"a": 7.894, "b": 5.739, "c": 13.223, "beta": 99.58}, "sites": [["C", "2a", 0.0193, 0, 0.4047], ["C", "2a", 0.0757, 0.4142, 0.307], ["C", "2a", 0.0912, 0.8325, 0.6953], ["C", "2a", 0.12, 0.6264, 0.6464], ["C", "2a", 0.1639, 0.9446, 0.14], ["C", "2a", 0.1873, 0.0791, 0.4072], ["C", "2a", 0.2136, 0.2871, 0.3576], ["C", "2a", 0.2442, 0.9569, 0.8888], ["C", "2a", 0.2744, 0.6784, 0.0372], ["C", "2a", 0.2751, 0.7057, 0.9235], ["C", "2a", 0.338, 0.9414, 0.4615], ["C", "2a", 0.349, 0.8912, 0.1824], ["H", "2a", 0.0007, 0.8571, 0.4372], ["H", "2a", 0.088, 0.5601, 0.2768], ["H", "2a", 0.095, 0.9311, 0.1919], ["H", "2a", 0.1286, 0.0061, 0.896], ["H", "2a", 0.1533, 0.0931, 0.1082], ["H", "2a", 0.194, 0.6131, 0.8861], ["H", "2a", 0.238, 0.5761, 0.6495], ["H", "2a", 0.2837, 0.5111, 0.0581], ["H", "2a", 0.315, 0.7821, 0.462], ["H", "2a", 0.322, 0.3431, 0.3565], ["H", "2a", 0.325, 0.0541, 0.9247], ["H", "2a", 0.3592, 0.7651, 0.229], ["H", "2a", 0.365, 0.9851, 0.5346], ["H", "2a", 0.381, 0.6541, 0.9103], ["H", "2a", 0.425, 0.0201, 0.2096], ["H", "2a", 0.435, 0.9641, 0.4347], ["O", "2a", 0.1189, 0.7633, 0.0659], ["O", "2a", 0.4102, 0.8105, 0.0925], ["O", "2a", 0.4285, 0.8798, 0.7396], ["S", "2a", 0.2688, 0.004, 0.7567]]}}, "values": {"formation_energy_eV_per_atom": -0.21, "energy_above_hull_meV_per_atom": 191, "cohesive_energy_eV_per_atom": 4.63, "band_gap_eV": 3.94, "gap_is_direct": true, "least_direct_gap_eV": 3.94, "density_g_per_cm3": 1.43, "volume_Å3_per_atom": 8.7, "magnetic_order": "none", "covalent_groups_of_non_metals_per_formula_unit": {"C12H16O3S": 1}, "dimensions_of_bonding": 0, "is_polar": true, "nearest_neighbours_Å": {"C–H": 1.08, "C–C": 1.39, "C–O": 1.41, "O–S": 1.5}, "neighbours": {"C1, C2, C4 and C7": "1 H at 1.08 to 1.09 Å and 2 C at 1.39 to 1.40 Å (C–C–C 119 to 121°)", "C3": "2 C at 1.39 Å (121° apart) and 1 S at 1.79 Å", "C5 and C12": "2 H at 1.09 to 1.10 Å (109 to 111° apart), 1 O at 1.43 Å and 1 C at 1.51 Å (O–C–C 101 to 103°)", "C6": "3 C (2 at 1.40 and 1 at 1.50 Å)", "C8": "2 H at 1.09 Å (109° apart), 1 C at 1.52 Å and 1 S at 1.82 Å (C–C–S 113°)", "C9": "1 H at 1.10 Å, 2 O at 1.41 and 1.43 Å and 1 C at 1.51 Å", "C10": "2 H at 1.09 Å (107° apart) and 2 C at 1.51 and 1.52 Å (C–C–C 111°)", "C11": "3 H at 1.09 Å and 1 C at 1.50 Å", "H1, H2, H3, H4, H5, H6, H7, H8, H9, H10, H11, H12, H13, H14, H15 and H16": "1 C at 1.08 to 1.10 Å", "O1 and O2": "2 C at 1.41 to 1.43 Å (106 to 108° apart)", "O3": "1 S at 1.50 Å", "S": "1 O at 1.50 Å and 2 C at 1.79 and 1.82 Å"}, "lowest_mixture_of_other_formulas": [{"formula": "CH4", "space_group": "I-43m", "share_of_atoms": 0.391, "formation_energy_eV_per_atom": -0.258, "structure_is_from": "the Materials Project"}, {"formula": "C", "share_of_atoms": 0.297}, {"formula": "H2O", "space_group": "R-3", "share_of_atoms": 0.281, "formation_energy_eV_per_atom": -1.067, "structure_is_from": "the Materials Project"}, {"formula": "S", "share_of_atoms": 0.031}], "energy_above_that_mixture_meV_per_atom": 191}, "measured": ["Measured at 173 K: a = 7.894 Å, b = 5.739 Å, c = 13.223 Å and β = 99.58° (Emerson et al., Organic letters, 2011; COD 1501977). The relaxed volume is 5.7% smaller. In the measured cell, the relaxed fractional coordinates put every atom but H within 0.12 Å of its measured place, and every H within 0.29 Å. A measured place of H is often rough, above all where it was found with X-rays, which hardly see H and put it too near the atom that it is bonded to."], "notes_on_the_results": {"notes": ["DFT reaches this structure both by itself and after a learned potential has taken the relaxation's first steps. No distortion of lower symmetry was looked for, except any that an order of spins or orbitals brings, so the crystal may be unstable against one.", "Its volume ends 6% smaller than in the measured structure from which it began. The calculation leaves out thermal and zero-point expansion.", "The strongest bonds, judged by their lengths, form separate C₁₂H₁₆O₃S groups, and the shortest contact between those is H–H at 2.20 Å. Between atoms other than H it is O–O at 3.18 Å.", "No moments survive from a start with parallel spins.", "The band gap is direct, at a point near k = (0.03, 0.44, 0.02). The valence bands are as high at the zone-boundary point k = (0.5, 0, −0.5), to within 0.01 eV. The conduction bands are as low at a point near k = (0.22, 0.44, −0.11), to within 0.01 eV. Here k is in the reciprocal axes of the conventional cell."]}, "run_times": {"relaxation_and_ground_state": ["The learned potential PET-MAD, first guess at the structure, which DFT may not use (64 atoms): 36 s on 4 vCPUs (Intel Xeon).", "r²SCAN+rVV10 single point, 2 runs (64 atoms, 18 k-points, spin-polarised): 19 s each on 16 vCPUs (AMD EPYC).", "r²SCAN+rVV10 relaxation, 4 runs (64 atoms): from 19 s (12 k-points, 6 steps) to 42 s (18 k-points, 14 steps) on 16 vCPUs, summing to 2.1 min.", "r²SCAN+rVV10 single point with band energies, 6 runs (64 atoms, 18 k-points): from 17 s (bands at 20 k-points) to 41 s (bands at 85 k-points) on 16 vCPUs (AMD EPYC), summing to 2.5 min.", "Together these used 86 vCPU-minutes."]}}